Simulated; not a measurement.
{"formula": "Tl3Nd2TbTe6", "space_group": "C2/m", "property": "relaxed structure and formation energy", "method": {"name": "r²SCAN+rVV10", "program": "our DFT code"}, "notes": ["A learned potential took the relaxation's first steps, and DFT finished it. No distortion of lower symmetry was looked for, except any that an order of spins or orbitals brings, so the crystal may be unstable against one.", "The values with spin–orbit coupling rest on a further run, with no atom moved. All the others leave it out. In our tests on six compounds, our DFT code and VASP differed by 0.01 eV per atom on average in the coupling's effect on the formation energy.", "The hull is built from a list of measured and predicted phases of these elements, in the same method. Most of those were relaxed by a learned potential and then loosely by DFT, which in a few left the potential's cell as it was.", "A label such as Tl1 counts that element's sites, in the structure's order.", "The formation energy is relative to hcp Tl, double hcp Nd, hcp Tb (taken without spin, though weak 5d moments would lower that metal by about 20 meV per atom in r²SCAN with 4f frozen) and trigonal Te.", "Our list of phases has no other structure of this formula, so none was compared.", "Nd and Tb are calculated as trivalent, with their 4f electrons held in the core, so those moments and levels are left out. Their PAW files are pslibrary's, regenerated with an added f projector that was set by agreement with VASP.", "Holding 4f in the core leaves false steps in formation energy from one lanthanide to the next. The energy above the hull mostly cancels these steps. A frozen 4f shell overstates the lanthanides' contraction. In our r²SCAN tests against measured cells, insulators' volumes were typically 2% too large with Pr or Nd and 1 to 2% too small with Dy to Tm, against 0.5% too large with Y, La or Lu.", "Without spin–orbit coupling, a narrow gap in r²SCAN+rVV10 of a compound of Sb, Te, Hg or Tl can be too wide as well as too narrow.", "With spin–orbit coupling a gap in r²SCAN+rVV10 is usually too narrow, so it needn't be nearer the real one than the gap without.", "Its values with spin–orbit coupling are our DFT code's without it, plus the changes that VASP finds in r²SCAN, since our DFT code can't add it with our PAW files that hold 4f electrons in the core."], "structure": {"cell": {"a": 7.781, "b": 13.475, "c": 8.485, "beta": 107.8}, "sites": [["Tl", "2a", 0, 0, 0], ["Tl", "4g", 0, 0.331, 0], ["Nd", "4h", 0, 0.1663, 0.5], ["Tb", "2d", 0, 0.5, 0.5], ["Te", "4i", 0.2478, 0, 0.7225], ["Te", "8j", 0.2366, 0.3367, 0.7203]], "relaxed_in": "r²SCAN+rVV10", "before_relaxation": {"source": "a calculated one from the Alexandria database", "space_group": "C2/m", "cell": {"a": 7.859, "b": 13.609, "c": 8.59, "beta": 107.76}, "sites": [["Tl", "2a", 0, 0, 0], ["Tl", "4g", 0, 0.3312, 0], ["Nd", "4h", 0, 0.1663, 0.5], ["Tb", "2d", 0, 0.5, 0.5], ["Te", "4i", 0.2467, 0, 0.7196], ["Te", "8j", 0.2359, 0.3366, 0.7178]]}}, "values": {"formation_energy_eV_per_atom": -1.249, "energy_above_hull_meV_per_atom": 1, "band_gap_eV": 0.71, "gap_is_direct": false, "least_direct_gap_eV": 1.49, "density_g_per_cm3": 7.16, "volume_Å3_per_atom": 35.29, "magnetic_order_without_4f_moments": "none", "formation_energy_with_spin_orbit_eV_per_atom": -1.211, "band_gap_with_spin_orbit_eV": 0.59, "least_direct_gap_with_spin_orbit_eV": 1.3, "dimensions_of_bonding": 3, "is_polar": false, "nearest_neighbours_Å": {"Tb–Te": 3.1, "Nd–Te": 3.17, "Tl–Te": 3.42}, "neighbours": {"Tl1": "6 Te (4 at 3.42 and 2 at 3.47 Å) [TlTe₆ octahedron, angles 80 to 100°]", "Tl2": "6 Te (2 at 3.42, 2 at 3.43 and 2 at 3.46 Å) [TlTe₆ octahedron, angles 80 to 99°]", "Nd": "6 Te at 3.17 Å [NdTe₆ octahedron]", "Tb": "6 Te (4 at 3.10 and 2 at 3.11 Å) [TbTe₆ octahedron]", "Te1": "1 Tb at 3.11 Å, 2 Nd at 3.17 Å and 3 Tl (2 at 3.43 and 1 at 3.47 Å)", "Te2": "1 Tb at 3.10 Å, 2 Nd at 3.17 Å and 3 Tl (2 at 3.42 and 1 at 3.46 Å)"}, "lowest_mixture_of_other_formulas": [{"formula": "TlNdTe2", "space_group": "R-3m", "share_of_atoms": 0.667, "formation_energy_eV_per_atom": -1.254, "structure_is_from": "the Materials Project"}, {"formula": "TlTbTe2", "space_group": "R-3m", "share_of_atoms": 0.333, "formation_energy_eV_per_atom": -1.243, "structure_is_from": "the Materials Project"}], "energy_above_that_mixture_meV_per_atom": 1}, "notes_on_the_results": {"notes": ["Through its 6 Te, each Tl shares edges with 6 Tl, 4 Nd and 2 Tb, and corners with 4 Nd and 2 Tb. Through its 6 Te, Nd shares edges with 6 Tl, 3 Nd and 3 Tb, and corners with 6 Tl. Through its 6 Te, Tb shares edges with 6 Tl and 6 Nd, and corners with 6 Tl.", "No moments survive from a start with parallel spins.", "The band gap is indirect, from the zone-boundary point k = (0, 0, 0.5) to the zone-boundary point k = (0.5, 0.5, −0.5). The least direct gap lies at the zone-boundary point k = (0, 0, 0.5). Here k is in the reciprocal axes of the conventional cell.", "In VASP's r²SCAN, the gap with spin–orbit coupling is 0.64 eV, against 0.75 eV without it. Its band edges weren't searched for again with spin–orbit coupling, so its gap with that may be too wide."], "on_the_method": {"known_error": "On compounds with a large volume per atom in our tests, it missed measured formation enthalpies by 0.06 eV per atom and volumes by 1.7% on average. Its competing phases and elements may have used any of our builds. Put on one zero, their energies agreed within 0.13 meV per atom in nine of ten, but about one magnetic run in fifty ended in another state."}}, "run_times": {"relaxation_and_ground_state": ["The learned potential PET-OMat, first guess at the structure, which DFT may not use (12 atoms): 12 s on 4 vCPUs (Intel Xeon).", "Our DFT code, r²SCAN+rVV10 single point (12 atoms, 3×3×3 k-mesh, spin-polarised): 41 s on 4 vCPUs (Intel Xeon).", "Our DFT code, r²SCAN+rVV10 relaxation, 2 runs (12 atoms): 8 s (100 k-points, 2 steps) and 15 s (3×3×3 k-mesh, 5 steps) on 16 vCPUs (Intel Xeon).", "Our DFT code, r²SCAN+rVV10 single point with band energies, 2 runs (12 atoms, 63 k-points): 14 s (bands at 25 k-points) and 30 s (bands at 85 k-points) on 16 vCPUs (Intel Xeon)."]}}